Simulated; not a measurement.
{"fragment": "SiI3CH3", "formula": "SiCH3I3", "face": "tetragonal MoSi₂(110)", "about": "Part of a network of reactions for the thermal atomic layer deposition of MoSi2 on itself. The slab was cut from the crystal at rev-vdW-DF2's lattice (a = 3.215, c = 7.867 Å), and is 6.8 Å thick, with its lowest 50% of atoms held and Mo and Si outermost. In rev-vdW-DF2 its surface energy is 8% above that of the lowest face that was tried, (112), at chemical potentials midway between those of the film's equilibria with its two neighbouring solids. In rev-vdW-DF2's tests of this slab with Cl, CO and an adatom, a finer k-mesh than the energies' moved an energy of adsorption by up to 0.005 eV (0.2%), a wider cell (where the site was the same) by 0.007 eV (0.3%), and more held layers by 0.04 eV (2.1%), where the percentages are of those energies' mean size. The film is taken to be this form of the crystal, though it may grow in another, or be amorphous.", "method": "Plane-wave PAW DFT. rev-vdW-DF2 made the structures and vibrations, from starts that learned potentials proposed, and r²SCAN+rVV10, optB88-vdW and RPBE are single points on those structures. optB88-vdW is close kin to rev-vdW-DF2, so their agreement shows little, and RPBE has no dispersion, so it binds large fragments too weakly. A star marks what is adsorbed. Each fragment is alone in its cell on a clean face, where a film that grows is crowded and rough. Energies are electronic, with no zero-point energy unless they say so. The slab is Mo28Si56, with its lowest 42 atoms held, in a cell of 1.25 nm² by 25 Å, with a dipole correction. Its k-mesh is 2×2 shifted for structures and 3×3 for energies, which are extrapolated from a Gaussian smearing of 0.2 eV. Each energy had a search for lower electronic states. rev-vdW-DF2's also tested for a magnet, and the other methods have spin only where it found one. Free molecules and solids were relaxed in rev-vdW-DF2 too, in cells and meshes of their own, and each method has one cutoff for them and the slab. Atoms count as bonded within 1.22 times the sum of their covalent radii plus 0.1 Å, and hollows of different stacking aren't told apart. Wavenumbers are with the slab held still, so by the reduced mass the stretch of a bond to one of its atoms is too low, by up to about half where that atom is much the lighter.", "search": "The learned potential PET-MAD relaxed 112 starts, which were made by bringing the free molecule down onto the face, and as that could put its centre on the slab, 72 more that were docked. It then tried 96 changes to the lowest. Another learned potential relaxed 144 more starts. DFT relaxed 2 of the proposed structures.", "known_errors": ["Against 9 binding energies of H, O and small molecules on Ru, Rh and Ir, derived from measurements, the mean absolute error was 0.33 eV (29% of the mean size) in rev-vdW-DF2, 0.49 (43%) in r²SCAN+rVV10, 0.33 (29%) in optB88-vdW and 0.29 (25%) in RPBE. In rev-vdW-DF2, all of them were too strong. RPBE's error is mostly that of NH₃ and two alkanes, which it binds too weakly or not at all. In rev-vdW-DF2, 7 differences between them of over 0.2 eV (0.61 on average) were 25% off, and 100% had the right sign. So rev-vdW-DF2 missed our pass mark (0.2 eV and 25%, with differences under 50% off and 85% right in sign). Trends between faces are barely tested. No measured case had a halogen, a precursor or a large ligand, or was on Mo or a compound.", "A random 75 early fragments were searched again, about three times as hard and from another seed. In rev-vdW-DF2 that found a state over 0.1 eV lower (3% of a mean formation energy) in 6 of them, by at most 0.8 eV. The larger ones among them had had about 50 to 65 starts on PET-MAD, where later ones have 112."], "adsorption_energy_eV": {"reaction": "SiI3CH3(g) → SiI3CH3*", "rev-vdW-DF2": -2.92, "r²SCAN+rVV10": -2.82, "optB88-vdW": -2.94, "RPBE": -1.19, "range": "1.75 eV, 71% of their mean size (0.12 eV without RPBE)", "signs": "agree"}, "formation_energy_eV": {"reaction": "CH4(g) + SiH4(g) + 3 HI(g) → SiI3CH3* + 4 H2(g)", "rev-vdW-DF2": -4.88, "r²SCAN+rVV10": -4.85, "optB88-vdW": -4.94, "RPBE": -2.78, "range": "2.16 eV, 50% of their mean size (0.09 eV without RPBE)", "signs": "agree"}, "desorption": {"about": "Whole, by detailed balance with an ideal gas, assuming that every collision sticks with no barrier, on 15 sites a nm². It may react sooner. The adsorbate's atoms vibrate harmonically on a rigid slab, with imaginary modes and those under 50 cm⁻¹ raised to that, which understates the entropy of what is loosely bound.", "°C": [200, 300, 400], "rev-vdW-DF2_zero_point_change_on_adsorbing_eV": 0.0, "free_energy_of_adsorption_at_10_Pa_eV": {"rev-vdW-DF2": [-1.52, -1.24, -0.97], "r²SCAN+rVV10": [-1.42, -1.14, -0.86], "optB88-vdW": [-1.54, -1.26, -0.98], "RPBE": [0.21, 0.49, 0.76]}, "log10_rate_constant_per_s": {"rev-vdW-DF2": [-12.6, -7.4, -3.7], "r²SCAN+rVV10": [-11.5, -6.5, -3.0], "optB88-vdW": [-12.8, -7.5, -3.8], "RPBE": [5.8, 7.8, 9.2], "range": [18.6, 15.3, 13.0], "range_without_RPBE": [1.3, 1.0, 0.8]}}, "in_rev-vdW-DF2": {"bonded": "Si to 1 Si; I to 1 Mo (×3)", "bonds_to_the_slab_Å": {"Si5–Si(s)": [2.54], "I6–Mo(s)": [2.84], "I7–Mo(s)": [2.84], "I8–Mo(s)": [2.86]}, "own_bonds_Å": {"C1–H2": 1.1, "C1–H3": 1.1, "C1–H4": 1.1, "C1–Si5": 1.91, "Si5–I6": 2.73, "Si5–I7": 2.73, "Si5–I8": 2.71}, "bader_charge_e": -0.58, "bader_charges_e": {"C1": -0.68, "H2": 0.02, "H3": 0.02, "H4": 0.02, "Si5": 1.2, "I6": -0.38, "I7": -0.38, "I8": -0.39}, "work_function_eV": {"clean": 4.45, "with_it": 4.39}, "d_band_centre_of_the_bonded_atoms_when_clean_eV": -0.11, "largest_move_of_a_slab_atom_Å": 0.37, "wavenumbers_cm-1": "27 28 32 54 57 98 100 102 109 172 174 203 231 232 256 644 765 767 1213 1397 1399 2937 3027 3028", "poses_and_their_eV_above_it_on_the_structures_mesh": [["Si to 1 Si; I to 1 Mo (×3)", 0.0], ["I to 1 Mo (×2)", 1.35]], "structure_Å": "C1 0.00 0.00 4.81; H2 0.32 -0.98 5.19; H3 -1.02 0.21 5.16; H4 0.68 0.77 5.19; Si5 0.03 -0.01 2.90; I6 -0.80 2.58 2.78; I7 -1.71 -2.11 2.78; I8 2.69 -0.53 2.81; Si(s) -0.03 0.00 0.37; Mo(s) -0.87 2.51 -0.06; Mo(s) -1.74 -2.01 -0.06; Mo(s) 2.61 -0.50 -0.05"}, "run_times": ["a search for a fragment's poses with the learned potential PET-MAD (92 atoms): 605 s on 16 vCPUs (AMD EPYC).", "relaxations with a learned potential, and not DFT (92 atoms): 22 s on one shared H100.", "rev-vdW-DF2 relaxation of a slab, 3 runs (84 to 92 atoms): 23 to 90 s each on 16 vCPUs (AMD EPYC).", "rev-vdW-DF2 single point on a slab, with a search for lower electronic states, 3 runs (84 to 92 atoms): 23 to 387 s each on 16 vCPUs (AMD EPYC, Intel Xeon).", "r²SCAN+rVV10 single point on a slab, with a search for lower electronic states, 2 runs (84 to 92 atoms): 89 to 287 s each on 16 vCPUs (AMD EPYC, Intel Xeon).", "optB88-vdW single point on a slab, with a search for lower electronic states, 2 runs (84 to 92 atoms): 34 to 66 s each on 16 vCPUs (AMD EPYC, Intel Xeon).", "RPBE single point on a slab, with a search for lower electronic states, 2 runs (84 to 92 atoms): 37 to 42 s each on 16 vCPUs (AMD EPYC).", "rev-vdW-DF2 force constants of an adsorbate by finite differences in the DFT code, 2 runs (92 atoms): 533 to 1,286 s each on 16 vCPUs (Intel Xeon)."]}